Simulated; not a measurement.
{"formula": "Y4Se5S", "space_group": "C2/m", "property": "electric field gradients and quadrupole couplings", "method": {"name": "r²SCAN+rVV10", "program": "dft", "known_error": "In our tests on 74 crystals, 83 quadrupole couplings of various elements lay typically 10% from the measured ones, and within 25% four times in five, though small ones can be far off."}, "notes": ["The gradients are for atoms at rest. Vzz is the tensor's principal value of largest size. A coupling is the size of eQVzz/h, for the isotope's tabulated quadrupole moment Q (Stone, IAEA, INDC(NDS)-0833, 2021). A site's number counts its element's sites in the structure's order."], "caution": "Some of these results are doubtful; see the notes after them.", "values": {"sites": {"Y1": {"Vzz_1e21_V_per_m2": 8.47, "asymmetry": 0.09}, "Y2": {"Vzz_1e21_V_per_m2": -8.91, "asymmetry": 0.03}, "Se1": {"Vzz_1e21_V_per_m2": -12.4, "asymmetry": 0.02}, "Se2": {"Vzz_1e21_V_per_m2": 3.36, "asymmetry": 0.39}, "Se3": {"Vzz_1e21_V_per_m2": 2.91, "asymmetry": 0.89}, "S": {"Vzz_1e21_V_per_m2": -1.15, "asymmetry": 0.16, "Vzz_axis": "towards a neighbouring Y", "isotope": "33S", "quadrupole_coupling_size_MHz": 1.93, "highest_NQR_line_MHz": 0.969}}}, "structure": {"cell": {"a": 17.724, "b": 4.054, "c": 8.066, "beta": 106.71}, "sites": [["Y", "4i", 0.1785, 0, 0.6216], ["Y", "4i", 0.4958, 0, 0.2426], ["Se", "2a", 0, 0, 0], ["Se", "4i", 0.3355, 0, 0.1547], ["Se", "4i", 0.3389, 0, 0.6412], ["S", "2c", 0, 0, 0.5]], "relaxed_in": "r²SCAN+rVV10", "starting_structure": "a calculated one from the Alexandria database"}, "ground_state": {"method": "r²SCAN+rVV10", "program": "dft", "energy_above_hull_meV_per_atom": 93, "magnetic_order": "none"}, "notes_on_the_results": {"notes": ["By Löwdin's projections, S's p orbital along the axis of Vzz holds 1.64 electrons, and the two across it 1.61 each on average. These counts move charge from anions to cations, so they compare only between sites with like neighbours, and to about 0.03 electron. In our tests an imbalance of under 0.2 electron followed the gradient poorly.", "Where the asymmetry is near 1, Vzz's sign and axis say little.", "The remaining notes are on the crystal's structure and ground state.", "In r²SCAN+rVV10, a gap as narrow as this crystal's is often half the real one, or less."]}, "run_times": {"this_property": ["r²SCAN+rVV10 single point with electric field gradients (10 atoms, 160 k-points): 10 s on 16 vCPUs (AMD EPYC).", "r²SCAN+rVV10 single point (10 atoms, 160 k-points): 17 s on 16 vCPUs (AMD EPYC).", "Together these used 7.2 vCPU-minutes."]}}